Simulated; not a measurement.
{"series": "added Cl (1 for each (1×1) cell), on bare (110) faces of the class: compound semiconductor", "what_changes": "the material, and with it the slab's cell and thickness", "about": "These values are gathered from the members' own records, and the series may have further members that aren't given here. A pair of members is compared in the methods that have both. The methods disagree on it if two put it in opposite orders, each by more than any stated margin, and it's otherwise too close to tell if one is within that margin. Signs are counted likewise. A percentage is null where the mean size is within the margin. Agreement between methods doesn't show that they're right.", "quantities": [{"quantity": "the mean energy of 1/2 Cl₂(g) → Cl(surface), in eV", "methods_and_checks": ["r²SCAN+rVV10, on the lowest structures that a search on learned potentials and DFT's relaxations found. A mean or a change counts from the starting surface. RPBE, rev-vdW-DF2 and HSE06 are single points on the r²SCAN+rVV10 structures and lattice, and of those only rev-vdW-DF2 has dispersion. The cell keeps the untreated lattice, so a modified layer can be strained. Energies have no zero-point, thermal or spin–orbit terms, and none is a barrier. Against measurements, r²SCAN+rVV10 overbound atoms on metals by a mean 12% of their bonds (28% for halogens), where RPBE erred by 5%, and its shifts of levels were off by 38%. Both missed our marks. No binding energy was checked on a semiconductor."], "members": [{"member": "bare GaAs(110), at 4.4 per nm²", "note": "Back bonds broken in the cell: 5. Added atoms that lie beneath a neighbour: 0. Atoms other than H, N, O, S and halogens that lie over 1.2 Å from the starting places that they best match: 2 As (up to 3.6 Å) and 1 Ga (up to 3.6 Å; 1 lifted by over 1.5 Å, and at most 1.8). New bonds among the surface's own atoms: 3 As–As and 1 As–Ga.", "r²SCAN+rVV10": -2.0, "RPBE": -1.54, "rev-vdW-DF2": -1.83, "HSE06": -1.76}, {"member": "bare InP(110), at 4.1 per nm²", "note": "Back bonds broken in the cell: 10. Added atoms that lie beneath a neighbour: 1. Atoms other than H, N, O, S and halogens that lie over 1.2 Å from the starting places that they best match: 3 In (up to 3.7 Å) and 3 P (up to 6.1 Å). New bonds among the surface's own atoms: 2 In–In, 2 In–P and 5 P–P.", "r²SCAN+rVV10": -2.06, "RPBE": -1.62, "rev-vdW-DF2": -1.91, "HSE06": -1.8}, {"member": "bare In₀.₅Ga₀.₅As(110), at 4.1 per nm²", "note": "Back bonds broken in the cell: 5. Added atoms that lie beneath a neighbour: 0. Atoms other than H, N, O, S and halogens that lie over 1.2 Å from the starting places that they best match: 1 As (up to 3.7 Å) and 1 In (up to 7.3 Å; 1 lifted by over 1.5 Å, and at most 2.2). New bonds among the surface's own atoms: 2 As–As and 1 As–In.", "r²SCAN+rVV10": -1.92, "RPBE": -1.49, "rev-vdW-DF2": -1.75, "HSE06": -1.67}], "agreement": {"margin": 0.03, "all methods": {"on_each_member's_sign": {"agree": 3, "disagree": 0}, "on_each_pair's_order": {"agree": 3, "disagree": 0}}, "RPBE against r²SCAN+rVV10": {"on_each_member's_sign": {"agree": 3, "disagree": 0}, "on_each_pair's_order": {"agree": 3, "disagree": 0}, "mean_difference": 0.443, "mean_absolute_difference_as_percent_of_the_mean_size": 22.2, "mean_absolute_difference_in_changes_between_members_as_percent_of_their_mean_size": 21.4}, "rev-vdW-DF2 against r²SCAN+rVV10": {"on_each_member's_sign": {"agree": 3, "disagree": 0}, "on_each_pair's_order": {"agree": 3, "disagree": 0}, "mean_difference": 0.163, "mean_absolute_difference_as_percent_of_the_mean_size": 8.2, "mean_absolute_difference_in_changes_between_members_as_percent_of_their_mean_size": 14.3}, "HSE06 against r²SCAN+rVV10": {"on_each_member's_sign": {"agree": 3, "disagree": 0}, "on_each_pair's_order": {"agree": 3, "disagree": 0}, "mean_difference": 0.25, "mean_absolute_difference_as_percent_of_the_mean_size": 12.5, "mean_absolute_difference_in_changes_between_members_as_percent_of_their_mean_size": 14.3}}}, {"quantity": "the rise of the vacuum level over the slab's inside, in eV", "methods_and_checks": ["r²SCAN+rVV10, on the lowest structures that a search on learned potentials and DFT's relaxations found. A mean or a change counts from the starting surface. RPBE, rev-vdW-DF2 and HSE06 are single points on the r²SCAN+rVV10 structures and lattice, and of those only rev-vdW-DF2 has dispersion. The cell keeps the untreated lattice, so a modified layer can be strained. Energies have no zero-point, thermal or spin–orbit terms, and none is a barrier. Against measurements, r²SCAN+rVV10 overbound atoms on metals by a mean 12% of their bonds (28% for halogens), where RPBE erred by 5%, and its shifts of levels were off by 38%. Both missed our marks. No binding energy was checked on a semiconductor. A rebuilt layer's shift of levels depends on the structure that its search ended in, which all the methods share. In 76 such layers a second search moved it by a mean 22% (0.24 eV) in r²SCAN+rVV10, and by up to 2 eV, with a change of sign. It moved 78 plain overlayers' shifts by a mean 4%, and seven of those by 0.05 to 0.5 eV."], "members": [{"member": "bare GaAs(110), at 4.4 per nm²", "r²SCAN+rVV10": 1.07, "RPBE": 1.08, "rev-vdW-DF2": 1.05, "HSE06": 1.13}, {"member": "bare InP(110), at 4.1 per nm²", "r²SCAN+rVV10": 0.89, "RPBE": 0.9, "rev-vdW-DF2": 0.89, "HSE06": 0.95}, {"member": "bare In₀.₅Ga₀.₅As(110), at 4.1 per nm²", "r²SCAN+rVV10": 1.14, "RPBE": 1.16, "rev-vdW-DF2": 1.13, "HSE06": 1.21}], "agreement": {"margin": 0.03, "all methods": {"on_each_member's_sign": {"agree": 3, "disagree": 0}, "on_each_pair's_order": {"agree": 3, "disagree": 0}}, "RPBE against r²SCAN+rVV10": {"on_each_member's_sign": {"agree": 3, "disagree": 0}, "on_each_pair's_order": {"agree": 3, "disagree": 0}, "mean_difference": 0.0133, "mean_absolute_difference_as_percent_of_the_mean_size": 1.3, "mean_absolute_difference_in_changes_between_members_as_percent_of_their_mean_size": 4.0}, "rev-vdW-DF2 against r²SCAN+rVV10": {"on_each_member's_sign": {"agree": 3, "disagree": 0}, "on_each_pair's_order": {"agree": 3, "disagree": 0}, "mean_difference": -0.01, "mean_absolute_difference_as_percent_of_the_mean_size": 1.0, "mean_absolute_difference_in_changes_between_members_as_percent_of_their_mean_size": 8.0}, "HSE06 against r²SCAN+rVV10": {"on_each_member's_sign": {"agree": 3, "disagree": 0}, "on_each_pair's_order": {"agree": 3, "disagree": 0}, "mean_difference": 0.0633, "mean_absolute_difference_as_percent_of_the_mean_size": 6.1, "mean_absolute_difference_in_changes_between_members_as_percent_of_their_mean_size": 4.0}}}]}